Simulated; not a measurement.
{"material": "Be₄B on AlGaN₂(10-10)", "family": "contacts to nitride semiconductors", "design": {"semiconductor": "AlGaN2", "face": "(10-10)", "contact": "Be4B"}, "name": "Be₄B on AlGaN₂(10-10)", "semiconductor": "AlGaN2", "semiconductor_face": "(10-10)", "contact": "Be4B", "contact_structure": "relaxed from COD 1511458", "contact_space_group": "P4/nmm", "spin": "none, so any magnetic order is left out", "terminating_element": null, "segregated_element": null, "method": "Periodic cells of alternating semiconductor and contact, each with two interfaces and its own orientation of the contact, which takes the strain. The learned potential PET-MAD chose each cell's endings and arrangement. Our DFT code then relaxed all but the semiconductor's middle in r²SCAN (PAW, 480 eV). A barrier joins r²SCAN's Fermi level to the bulk's HSE06 band edges through the electrostatic potential in that middle, with spin–orbit coupling in the valence edge. It is the named face's, and the interface energy is the mean of that face's and the opposite one's. The interface energy is against the bulk semiconductor and the strained contact, whose strain energy is the learned potential's, at the chemical potentials given, which are in the middle of any range that is left free, and against the pure element for any added atoms. That with no reservoir has each cell at the potentials that favour it least, of those that the two crystals allow with the difference between the two mixed elements held as given. A relaxation has settled once its forces are under 0.12 eV/Å and the next step promises under 0.03 eV, or once they are under 0.35 eV/Å and two steps have gained under 0.03 eV.", "check_against_measurements": {"summary": "This method failed its comparison with measurements on such contacts. Against published electron barriers of 13 contacts on GaN and AlN, it was 1.16 eV off (root mean square), though studies of n-type and p-type layers differ by more than that among themselves. Within one study, the difference between two contacts was 1.00 eV off, which is worse than the 0.42 eV of predicting none. AlGaN₂, BN, most compounds and interface energies are unchecked. That comparison came before the search was made to favour stoichiometric faces, and a rerun of most of its cases was still worse than predicting none. The calculated gaps of GaN and AlN are 3.15 and 5.61 eV, against a measured 3.43 (Liu et al., MRS Proceedings) and 6.02 (Physical Review B 82, 075208, 2010). So these values are this method's, and aren't known to be a real contact's.", "properties": {}}, "notes": ["with one cell, the barrier is that of the arrangement found, and another search could give a different one", "this face is nonpolar, but the ordered crystal's two sides differ, so the barrier is one side's, and is rough, as the potential's slope in the semiconductor's middle is followed in a straight line to the face", "every interface is clean and at 0 K; the search lets the outer 3 to 4 Å of each crystal mix, which for a reactive metal can take up most or all of the contact, as that may be only 11 Å thick", "the search is short and can miss the lowest arrangement, and the barriers have no image lowering or band bending", "the k-mesh is shifted to leave out the zone's centre, so states at a band's very edge aren't sampled; a negative barrier means that the Fermi level lies in the band, and its size is rough", "VASP supplied the band edges' small steps from the k-mesh to the true extrema, and the spin–orbit shift", "the two mixed elements' chemical potentials differ as the energies of formation of AlN and GaN do, or as nearly as the contact allows", "in choosing the cells, any more or less N than a stoichiometric face has was priced at whichever end of the semiconductor's range of chemical potentials favours it least", "AlGaN₂ is an ordered crystal, which stands for the alloy with equal parts"], "electron_barrier_eV": 1.49, "hole_barrier_eV": 2.69, "hse06_band_gap_eV": 4.18, "interface_energy_J_per_m2": 0.62, "interface_energy_with_no_reservoir_J_per_m2": 0.88, "values_are": "means over the cells", "cells_without_a_result": 0, "barrier_standard_error_eV": 0.27, "barrier_standard_error_is": "from the 0.27 eV by which such a contact's cells usually scatter", "chemical_potentials_against_the_elements_eV": {"Al": -2.6, "Ga": -0.65, "N": -0.65, "Be": -0.01, "B": -0.04}, "cells": [{"contact_face": "(001)", "contact_strains_percent": [1.5, -6.1], "area_angstrom2": 64.1, "formula": "Al36B24Be84Ga39N78", "electron_barrier_eV": 1.49, "hole_barrier_eV": 2.69, "interface_energy_J_per_m2": 0.62, "rough_electron_barrier_at_the_opposite_face_eV": 1.67, "k_mesh": [4, 4, 1], "largest_force_eV_per_angstrom": 0.062, "relaxation_settled": true, "thickest_mixed_layer_angstrom": 0.9, "contact_atoms": 108, "contact_atoms_over_3.6_angstrom_from_the_semiconductors": 66, "structure_from_the_learned_potential": {"lattice_angstrom": [[6.291, 0.0, 0.0], [0.0, 10.195, 0.0], [0.059, 2.556, 39.331]], "species": ["Be", "Be", "Be", "Be", "Be", "Be", "Be", "Be", "Be", "Be", "Be", "Be", "Be", "B", "B", "B", "B", "B", "B", "Be", "Be", "Be", "Be", "Be", "Be", "N", "N", "Be", "Be", "Be", "Be", "N", "N", "N", "N", "Be", "Ga", "Ga", "Ga", "N", "Al", "Al", "Al", "Al", "N", "N", "N", "N", "N", "N", "N", "Ga", "Ga", "Ga", "Ga", "Al", "Al", "Al", "Al", "N", "N", "N", "N", "N", "N", "N", "N", "Ga", "Ga", "Ga", "Ga", "Al", "N", "Al", "N", "Al", "N", "Al", "N", "Ga", "N", "Ga", "N", "Ga", "N", "Ga", "N", "Al", "N", "Al", "N", "Al", "N", "Al", "N", "Ga", "N", "Ga", "N", "Ga", "N", "Ga", "N", "Al", "N", "Al", "N", "Al", "N", "Al", "N", "Ga", "N", "Ga", "N", "Ga", "N", "Ga", "N", "Al", "N", "Al", "N", "Al", "N", "Al", "N", "Ga", "N", "Ga", "N", "Ga", "N", "Ga", "N", "Al", "N", "Al", "N", "Al", "N", "Al", "N", "Ga", "N", "Ga", "N", "Ga", "N", "Ga", "N", "Al", "Al", "N", "N", "N", "N", "Al", "Al", "N", "N", "Ga", "Ga", "Ga", "Ga", "N", "N", "Al", "Al", "N", "N", "N", "N", "Al", "Al", "N", "N", "Ga", "Ga", "Ga", "Ga", "N", "N", "Be", "Be", "Be", "Be", "Be", "Be", "Be", "Be", "Be", "Be", "Be", "Be", "B", "B", "B", "B", "B", "B", "Be", "Be", "Be", "Be", "Be", "Be", "Be", "Be", "Be", "Be", "Be", "Be", "B", "B", "B", "B", "B", "B", "Be", "Be", "Be", "Be", "Be", "Be", "Be", "Be", "Be", "Be", "Be", "Be", "Be", "Be", "Be", "Be", "Be", "Be", "Be", "Be", "Be", "Be", "Be", "Be", "Be", "Be", "Be", "Be", "Be", "Be", "Be", "Be", "Be", "Be", "Be", "Be", "B", "B", "B", "B", "B", "B"], "cartesian_positions_angstrom": [[3.147, 6.48, -16.892], [4.875, 4.683, -16.859], [1.415, 4.685, -16.86], [1.582, 8.077, -16.849], [4.71, 8.081, -16.85], [-0.002, 6.382, -16.827], [3.144, 2.875, -16.765], [0.0, 2.906, -16.76], [3.144, 9.749, -16.732], [4.722, 1.191, -16.694], [1.568, 1.192, -16.691], [-0.001, 9.744, -16.712], [3.143, 4.739, -15.87], [1.624, 6.262, -15.717], [4.667, 6.258, -15.712], [1.569, 9.722, -15.62], [4.722, 9.724, -15.615], [1.628, 3.015, -15.49], [4.664, 3.018, -15.491], [0.002, 6.067, -14.755], [4.716, 7.997, -14.73], [1.568, 7.998, -14.727], [3.141, 9.884, -14.595], [0.003, 9.73, -14.505], [3.142, 6.31, -14.53], [4.816, 3.015, -14.026], [1.477, 3.004, -14.022], [1.519, 0.978, -13.914], [4.767, 0.95, -13.914], [4.73, 4.8, -13.754], [1.557, 4.793, -13.747], [-0.001, 5.455, -13.213], [-0.002, 0.7, -13.205], [3.144, 0.689, -13.203], [3.143, 5.306, -13.185], [6.286, 2.572, -13.096], [3.15, 2.705, -13.084], [6.282, 7.615, -13.049], [3.148, 7.866, -13.026], [-0.001, 3.135, -11.459], [0.0, 10.241, -11.392], [0.0, 5.014, -11.361], [3.145, 0.068, -11.344], [3.146, 5.066, -11.311], [-0.0, 8.326, -11.302], [3.145, 3.183, -11.274], [3.146, 8.359, -11.246], [4.73, 5.67, -10.461], [1.561, 5.67, -10.461], [4.727, 0.575, -10.458], [1.564, 0.575, -10.459], [1.531, 2.529, -10.441], [4.759, 2.529, -10.44], [1.559, 7.63, -10.395], [4.731, 7.631, -10.393], [1.57, 10.198, -8.624], [4.721, 10.198, -8.624], [1.568, 5.094, -8.618], [4.724, 5.094, -8.618], [1.561, 3.204, -8.638], [4.729, 3.204, -8.638], [1.57, 8.302, -8.61], [4.72, 8.303, -8.609], [3.145, 5.673, -7.73], [3.145, 0.58, -7.732], [-0.0, 5.678, -7.722], [-0.0, 0.578, -7.724], [3.145, 2.545, -7.728], [6.291, 2.542, -7.706], [3.145, 7.639, -7.7], [6.291, 7.64, -7.694], [3.146, 0.012, -5.9], [3.145, 8.311, -5.903], [3.146, 5.102, -5.898], [3.145, 3.208, -5.916], [0.001, 0.01, -5.896], [-0.0, 8.311, -5.899], [0.001, 5.104, -5.894], [-0.0, 3.211, -5.905], [1.573, 7.647, -4.994], [1.573, 5.681, -4.994], [1.573, 2.55, -4.994], [1.573, 0.584, -4.994], [4.718, 7.647, -4.994], [4.718, 5.681, -4.994], [4.718, 2.55, -4.994], [4.718, 0.584, -4.994], [4.718, 0.012, -3.178], [4.718, 8.314, -3.178], [4.718, 5.109, -3.178], [4.718, 3.217, -3.178], [1.573, 0.012, -3.178], [1.573, 8.314, -3.178], [1.573, 5.109, -3.178], [1.573, 3.217, -3.178], [3.145, 7.647, -2.27], [3.145, 5.681, -2.27], [3.145, 2.55, -2.27], [3.145, 0.584, -2.27], [0.0, 7.647, -2.27], [0.0, 5.681, -2.27], [0.0, 2.55, -2.27], [0.0, 0.584, -2.27], [0.0, 0.012, -0.454], [0.0, 8.314, -0.454], [0.0, 5.109, -0.454], [0.0, 3.217, -0.454], [3.145, 0.012, -0.454], [3.145, 8.314, -0.454], [3.145, 5.109, -0.454], [3.145, 3.217, -0.454], [4.718, 7.647, 0.454], [4.718, 5.681, 0.454], [4.718, 2.55, 0.454], [4.718, 0.584, 0.454], [1.573, 7.647, 0.454], [1.573, 5.681, 0.454], [1.573, 2.55, 0.454], [1.573, 0.584, 0.454], [1.573, 0.012, 2.27], [1.573, 8.314, 2.27], [1.573, 5.109, 2.27], [1.573, 3.217, 2.27], [4.718, 0.012, 2.27], [4.718, 8.314, 2.27], [4.718, 5.109, 2.27], [4.718, 3.217, 2.27], [0.0, 7.647, 3.178], [0.0, 5.681, 3.178], [0.0, 2.55, 3.178], [0.0, 0.584, 3.178], [3.145, 7.647, 3.178], [3.145, 5.681, 3.178], [3.145, 2.55, 3.178], [3.145, 0.584, 3.178], [3.145, 0.012, 4.994], [3.145, 8.314, 4.994], [3.145, 5.109, 4.994], [3.145, 3.217, 4.994], [0.0, 0.012, 4.994], [0.0, 8.314, 4.994], [0.0, 5.109, 4.994], [0.0, 3.217, 4.994], [1.573, 7.642, 5.888], [1.572, 5.68, 5.951], [1.574, 2.558, 5.891], [1.573, 0.592, 5.88], [4.718, 7.638, 5.885], [4.715, 5.678, 5.953], [4.718, 2.56, 5.89], [4.718, 0.594, 5.871], [4.723, 10.196, 7.644], [1.58, 10.202, 7.663], [4.717, 3.232, 7.719], [1.574, 3.226, 7.72], [4.719, 8.292, 7.712], [1.576, 8.298, 7.718], [1.569, 5.104, 7.78], [4.709, 5.109, 7.786], [6.287, 0.596, 8.52], [3.162, 0.602, 8.523], [6.288, 2.555, 8.59], [3.15, 2.564, 8.6], [0.003, 7.623, 8.6], [3.147, 7.618, 8.602], [6.287, 5.669, 8.764], [3.127, 5.666, 8.789], [6.265, 10.224, 10.29], [3.208, 10.226, 10.29], [6.271, 8.323, 10.387], [3.191, 8.324, 10.385], [6.294, 3.2, 10.433], [3.149, 3.211, 10.45], [6.269, 5.074, 10.577], [3.111, 5.087, 10.632], [1.592, 0.495, 11.096], [4.739, 0.563, 11.189], [1.578, 2.458, 11.301], [4.729, 2.491, 11.372], [1.586, 8.232, 11.377], [4.73, 7.818, 11.424], [4.715, 5.697, 11.689], [1.481, 5.506, 11.86], [1.612, 0.439, 12.792], [4.76, 0.242, 12.834], [6.13, 5.565, 13.034], [1.641, 4.174, 13.165], [3.733, 5.573, 13.195], [1.655, 6.831, 13.222], [2.895, 8.774, 13.354], [0.398, 8.78, 13.382], [2.9, 2.263, 13.373], [0.362, 2.257, 13.383], [4.782, 3.397, 13.465], [4.788, 7.842, 13.643], [3.175, 0.402, 14.082], [0.075, 0.4, 14.086], [3.225, 3.896, 14.265], [0.052, 3.888, 14.27], [0.064, 7.151, 14.312], [3.222, 7.152, 14.316], [4.775, 0.418, 15.243], [1.629, 0.388, 15.298], [1.637, 3.803, 15.362], [0.095, 5.5, 15.408], [3.168, 5.502, 15.424], [1.637, 7.213, 15.411], [3.229, 8.893, 15.421], [0.036, 8.893, 15.431], [3.233, 2.112, 15.42], [0.032, 2.115, 15.421], [4.779, 3.902, 15.446], [4.784, 7.083, 15.49], [1.632, 8.899, 16.623], [1.632, 5.497, 16.659], [1.635, 2.108, 16.593], [4.781, 8.896, 16.63], [4.784, 5.492, 16.667], [4.779, 2.107, 16.603], [1.632, 0.416, 17.516], [1.626, 7.195, 17.563], [1.634, 3.798, 17.545], [4.783, 0.415, 17.516], [4.788, 7.191, 17.586], [4.782, 3.798, 17.569], [0.061, 8.894, 17.56], [0.066, 5.5, 17.59], [0.063, 2.108, 17.542], [3.206, 8.893, 17.539], [3.203, 5.502, 17.565], [3.205, 2.104, 17.544], [1.644, 8.905, 18.826], [1.648, 5.492, 18.857], [1.634, 2.114, 18.854], [4.77, 8.913, 18.824], [4.766, 5.491, 18.857], [4.781, 2.104, 18.851], [0.063, 0.424, 19.077], [0.064, 7.186, 19.097], [0.066, 3.79, 19.11], [3.205, 0.426, 19.075], [3.203, 7.186, 19.047], [3.203, 3.802, 19.112], [0.059, 8.905, 20.334], [0.061, 5.476, 20.384], [0.059, 2.107, 20.42], [3.209, 8.898, 20.324], [3.207, 5.505, 20.404], [3.209, 2.114, 20.404], [1.631, 0.387, 20.36], [1.654, 7.21, 20.35], [1.633, 3.803, 20.439], [4.781, 0.388, 20.355], [4.757, 7.207, 20.346], [4.778, 3.806, 20.433], [0.061, 0.391, 21.299], [0.059, 7.183, 21.231], [0.059, 3.812, 21.376], [3.207, 0.412, 21.276], [3.206, 7.21, 21.388], [3.206, 3.812, 21.375]]}, "structure_relaxed_in_r2scan": {"lattice_angstrom": [[6.291, 0.0, 0.0], [0.0, 10.195, 0.0], [0.06, 2.551, 39.384]], "species": ["Be", "Be", "Be", "Be", "Be", "Be", "Be", "Be", "Be", "Be", "Be", "Be", "Be", "B", "B", "B", "B", "B", "B", "Be", "Be", "Be", "Be", "Be", "Be", "N", "N", "Be", "Be", "Be", "Be", "N", "N", "N", "N", "Be", "Ga", "Ga", "Ga", "N", "Al", "Al", "Al", "Al", "N", "N", "N", "N", "N", "N", "N", "Ga", "Ga", "Ga", "Ga", "Al", "Al", "Al", "Al", "N", "N", "N", "N", "N", "N", "N", "N", "Ga", "Ga", "Ga", "Ga", "Al", "N", "Al", "N", "Al", "N", "Al", "N", "Ga", "N", "Ga", "N", "Ga", "N", "Ga", "N", "Al", "N", "Al", "N", "Al", "N", "Al", "N", "Ga", "N", "Ga", "N", "Ga", "N", "Ga", "N", "Al", "N", "Al", "N", "Al", "N", "Al", "N", "Ga", "N", "Ga", "N", "Ga", "N", "Ga", "N", "Al", "N", "Al", "N", "Al", "N", "Al", "N", "Ga", "N", "Ga", "N", "Ga", "N", "Ga", "N", "Al", "N", "Al", "N", "Al", "N", "Al", "N", "Ga", "N", "Ga", "N", "Ga", "N", "Ga", "N", "Al", "Al", "N", "N", "N", "N", "Al", "Al", "N", "N", "Ga", "Ga", "Ga", "Ga", "N", "N", "Al", "Al", "N", "N", "N", "N", "Al", "Al", "N", "N", "Ga", "Ga", "Ga", "Ga", "N", "N", "Be", "Be", "Be", "Be", "Be", "Be", "Be", "Be", "Be", "Be", "Be", "Be", "B", "B", "B", "B", "B", "B", "Be", "Be", "Be", "Be", "Be", "Be", "Be", "Be", "Be", "Be", "Be", "Be", "B", "B", "B", "B", "B", "B", "Be", "Be", "Be", "Be", "Be", "Be", "Be", "Be", "Be", "Be", "Be", "Be", "Be", "Be", "Be", "Be", "Be", "Be", "Be", "Be", "Be", "Be", "Be", "Be", "Be", "Be", "Be", "Be", "Be", "Be", "Be", "Be", "Be", "Be", "Be", "Be", "B", "B", "B", "B", "B", "B"], "cartesian_positions_angstrom": [[3.146, 6.503, -16.885], [4.865, 4.738, -16.912], [1.428, 4.743, -16.914], [1.575, 8.083, -16.818], [4.715, 8.083, -16.817], [-0.001, 6.369, -16.824], [3.148, 2.942, -16.788], [-0.002, 2.928, -16.786], [3.146, 9.744, -16.721], [4.721, 1.158, -16.702], [1.568, 1.151, -16.704], [-0.002, 9.744, -16.707], [3.149, 4.789, -15.893], [1.614, 6.254, -15.712], [4.676, 6.252, -15.711], [1.572, 9.715, -15.608], [4.718, 9.714, -15.607], [1.595, 3.147, -15.464], [4.696, 3.146, -15.466], [-0.001, 6.147, -14.733], [4.689, 8.01, -14.669], [1.602, 8.011, -14.668], [3.145, 9.726, -14.599], [-0.001, 9.646, -14.566], [3.146, 6.338, -14.607], [4.805, 3.196, -14.033], [1.486, 3.193, -14.034], [1.538, 0.608, -13.861], [4.752, 0.606, -13.862], [4.725, 4.959, -13.744], [1.566, 4.96, -13.743], [0.001, 5.564, -13.178], [-0.001, 0.669, -13.209], [3.145, 0.638, -13.196], [3.145, 5.535, -13.124], [6.29, 2.628, -13.15], [3.147, 2.656, -13.156], [6.291, 7.673, -13.05], [3.146, 7.727, -12.991], [-0.001, 3.152, -11.48], [-0.0, 10.242, -11.385], [-0.0, 5.04, -11.374], [3.145, 0.04, -11.341], [3.145, 5.087, -11.315], [-0.0, 8.338, -11.27], [3.145, 3.197, -11.328], [3.145, 8.343, -11.225], [4.732, 5.671, -10.438], [1.558, 5.671, -10.437], [4.722, 0.587, -10.451], [1.568, 0.588, -10.451], [1.537, 2.545, -10.48], [4.754, 2.545, -10.48], [1.557, 7.634, -10.392], [4.734, 7.634, -10.392], [1.57, 10.204, -8.632], [4.72, 10.204, -8.632], [1.567, 5.096, -8.623], [4.724, 5.096, -8.623], [1.564, 3.204, -8.647], [4.727, 3.204, -8.647], [1.57, 8.308, -8.588], [4.721, 8.308, -8.588], [3.145, 5.675, -7.719], [3.145, 0.584, -7.725], [-0.0, 5.678, -7.709], [-0.0, 0.584, -7.719], [3.145, 2.546, -7.742], [6.291, 2.544, -7.724], [3.145, 7.64, -7.701], [6.291, 7.641, -7.694], [3.145, 0.012, -5.906], [3.145, 8.311, -5.892], [3.145, 5.102, -5.904], [3.145, 3.207, -5.914], [-0.0, 0.011, -5.903], [-0.0, 8.312, -5.887], [-0.0, 5.102, -5.899], [-0.0, 3.209, -5.904], [1.573, 7.647, -4.994], [1.573, 5.681, -4.994], [1.573, 2.55, -4.994], [1.573, 0.584, -4.994], [4.718, 7.647, -4.994], [4.718, 5.681, -4.994], [4.718, 2.55, -4.994], [4.718, 0.584, -4.994], [4.718, 0.012, -3.178], [4.718, 8.314, -3.178], [4.718, 5.109, -3.178], [4.718, 3.217, -3.178], [1.573, 0.012, -3.178], [1.573, 8.314, -3.178], [1.573, 5.109, -3.178], [1.573, 3.217, -3.178], [3.145, 7.647, -2.27], [3.145, 5.681, -2.27], [3.145, 2.55, -2.27], [3.145, 0.584, -2.27], [0.0, 7.647, -2.27], [0.0, 5.681, -2.27], [0.0, 2.55, -2.27], [0.0, 0.584, -2.27], [0.0, 0.012, -0.454], [0.0, 8.314, -0.454], [0.0, 5.109, -0.454], [0.0, 3.217, -0.454], [3.145, 0.012, -0.454], [3.145, 8.314, -0.454], [3.145, 5.109, -0.454], [3.145, 3.217, -0.454], [4.718, 7.647, 0.454], [4.718, 5.681, 0.454], [4.718, 2.55, 0.454], [4.718, 0.584, 0.454], [1.573, 7.647, 0.454], [1.573, 5.681, 0.454], [1.573, 2.55, 0.454], [1.573, 0.584, 0.454], [1.573, 0.012, 2.27], [1.573, 8.314, 2.27], [1.573, 5.109, 2.27], [1.573, 3.217, 2.27], [4.718, 0.012, 2.27], [4.718, 8.314, 2.27], [4.718, 5.109, 2.27], [4.718, 3.217, 2.27], [0.0, 7.647, 3.178], [0.0, 5.681, 3.178], [0.0, 2.55, 3.178], [0.0, 0.584, 3.178], [3.145, 7.647, 3.178], [3.145, 5.681, 3.178], [3.145, 2.55, 3.178], [3.145, 0.584, 3.178], [3.145, 0.012, 4.994], [3.145, 8.314, 4.994], [3.145, 5.109, 4.994], [3.145, 3.217, 4.994], [0.0, 0.012, 4.994], [0.0, 8.314, 4.994], [0.0, 5.109, 4.994], [0.0, 3.217, 4.994], [1.573, 7.641, 5.896], [1.572, 5.681, 5.943], [1.573, 2.557, 5.9], [1.574, 0.593, 5.871], [4.718, 7.638, 5.894], [4.715, 5.68, 5.943], [4.718, 2.559, 5.899], [4.719, 0.595, 5.864], [4.722, 10.201, 7.654], [1.579, 10.208, 7.669], [4.716, 3.232, 7.709], [1.572, 3.225, 7.711], [4.72, 8.295, 7.704], [1.576, 8.302, 7.706], [1.567, 5.104, 7.79], [4.707, 5.109, 7.793], [6.289, 0.605, 8.514], [3.16, 0.61, 8.516], [6.286, 2.561, 8.606], [3.149, 2.57, 8.614], [0.005, 7.627, 8.611], [3.145, 7.622, 8.61], [6.284, 5.673, 8.756], [3.128, 5.67, 8.778], [6.266, 10.235, 10.298], [3.206, 10.236, 10.297], [6.28, 8.331, 10.375], [3.186, 8.331, 10.37], [6.29, 3.204, 10.424], [3.149, 3.218, 10.435], [6.259, 5.081, 10.605], [3.109, 5.094, 10.662], [1.593, 0.49, 11.106], [4.738, 0.552, 11.177], [1.58, 2.465, 11.318], [4.727, 2.473, 11.404], [1.59, 8.271, 11.39], [4.731, 7.864, 11.435], [4.711, 5.699, 11.699], [1.468, 5.506, 11.875], [1.616, 0.443, 12.834], [4.758, 0.241, 12.85], [6.162, 5.567, 13.059], [1.638, 4.152, 13.156], [3.735, 5.589, 13.226], [1.654, 6.83, 13.222], [2.926, 8.773, 13.347], [0.377, 8.779, 13.379], [2.986, 2.272, 13.326], [0.301, 2.261, 13.344], [4.783, 3.482, 13.406], [4.789, 7.795, 13.615], [3.186, 0.402, 14.078], [0.063, 0.402, 14.076], [3.215, 3.91, 14.252], [0.058, 3.892, 14.262], [0.072, 7.15, 14.301], [3.211, 7.157, 14.311], [4.772, 0.423, 15.187], [1.627, 0.376, 15.222], [1.637, 3.829, 15.344], [0.085, 5.5, 15.409], [3.173, 5.509, 15.423], [1.637, 7.213, 15.406], [3.238, 8.905, 15.398], [0.026, 8.898, 15.41], [3.238, 2.115, 15.373], [0.024, 2.119, 15.376], [4.781, 3.914, 15.422], [4.786, 7.067, 15.478], [1.63, 8.905, 16.622], [1.628, 5.505, 16.649], [1.634, 2.112, 16.575], [4.778, 8.898, 16.637], [4.781, 5.494, 16.666], [4.775, 2.112, 16.598], [1.626, 0.421, 17.481], [1.632, 7.187, 17.575], [1.624, 3.811, 17.539], [4.782, 0.42, 17.504], [4.776, 7.181, 17.594], [4.781, 3.812, 17.562], [0.058, 8.887, 17.555], [0.068, 5.489, 17.591], [0.062, 2.138, 17.518], [3.204, 8.885, 17.535], [3.197, 5.506, 17.575], [3.201, 2.113, 17.526], [1.636, 8.906, 18.823], [1.64, 5.485, 18.88], [1.629, 2.132, 18.856], [4.772, 8.911, 18.826], [4.769, 5.487, 18.874], [4.78, 2.126, 18.856], [0.065, 0.437, 19.092], [0.064, 7.186, 19.125], [0.067, 3.798, 19.117], [3.2, 0.433, 19.107], [3.199, 7.178, 19.076], [3.197, 3.801, 19.127], [0.059, 8.922, 20.368], [0.054, 5.472, 20.408], [0.059, 2.117, 20.478], [3.205, 8.902, 20.366], [3.207, 5.504, 20.431], [3.206, 2.124, 20.454], [1.624, 0.42, 20.397], [1.655, 7.176, 20.372], [1.631, 3.82, 20.477], [4.786, 0.424, 20.39], [4.755, 7.178, 20.365], [4.779, 3.813, 20.467], [0.058, 0.402, 21.356], [0.06, 7.196, 21.264], [0.058, 3.825, 21.462], [3.206, 0.416, 21.318], [3.206, 7.204, 21.417], [3.206, 3.825, 21.453]]}}], "notes_on_the_results": {"notes": ["the search could add or remove atoms at the chemical potentials given, as if from a reservoir, and the interface energy includes what that gained; had the two crystals been their only source, with pure elements left over or the alloy's proportions shifted, the same cells would give 0.88 J/m², or less if those elements reacted in turn"]}, "run_times": ["structure search with the learned potential PET-MAD (261 atoms): 1,820 s on 16 vCPUs (AMD EPYC).", "r²SCAN relaxation in our DFT code (261 atoms): 294 s on 16 vCPUs (AMD EPYC).", "r²SCAN single point in our DFT code (261 atoms): 1,438 s on 16 vCPUs (AMD EPYC)."]}